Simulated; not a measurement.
{"formula": "CsRbPdBr4", "space_group": "Pmmm", "property": "orbital make-up of the electronic states", "method": {"name": "r²SCAN+rVV10, with Löwdin's projections of the states", "program": "our DFT code", "known_error": "In our tests on 61 crystals, our DFT code and VASP agreed within 0.05 eV on a centre and 1 point on a share nine times in ten, but another choice of orbitals often changes a share by 10 to 60% of itself, and typically moves a centre by 0.1 eV, or by 0.3 for an early metal's d and 0.7 for a metal's p."}, "notes": ["Our DFT code projects the states on free atoms' orbitals, made orthogonal by Löwdin's method, and our own script averages over energy, so counts and shares are approximate.", "A shell's centre is the mean energy of the middle 80% of its filled states, over all its element's atoms, and its marks are the means around their 10% and 90% points. Its count includes its share of the bonds, so a formally empty shell has one too.", "Energies are from the valence-band top, and states are counted down to −12 eV, or −17 for Cs 5p, Rb 4p and Br 4p. A shell may have gaps between its marks, so its centre is a mean and needn't be a level. Weight in a distant band can pull a mark far out, and the centre too.", "The shares of the highest filled and the lowest empty state are means over any states that are degenerate with them. Those within 0.3 eV can differ, since a flatter band nearby can outweigh that state.", "The rest of the states lies in shells that aren't named, such as most elements' outer s, or in no orbital, as between the atoms. Most metals' empty p shells aren't projected on, so their neighbours' counts and shares take in part of that weight.", "The empty d shell of Cs isn't projected on, so the other atoms' shares take in part of that weight.", "These states are calculated without spin–orbit coupling, which would split Br 4p, Cs 5p and Rb 4p.", "The remaining notes are on the crystal's structure and ground state.", "In our tests on compounds of Rh, Ir, Pd, Pt or Au with oxygen or a halogen, the gap in r²SCAN+rVV10 was typically 30 to 50% narrower than HSE06's, which may itself be too wide."], "structure": {"cell": {"a": 4.602, "b": 7.464, "c": 7.821}, "sites": [["Cs", "1a", 0, 0, 0], ["Rb", "1g", 0, 0.5, 0.5], ["Pd", "1d", 0.5, 0, 0.5], ["Br", "4v", 0.5, 0.2345, 0.2791]], "relaxed_in": "r²SCAN+rVV10", "starting_structure": "a calculated one from the Open Quantum Materials Database"}, "values": {"filled_shells": {"Cs 5p": {"electrons_per_atom": 6.0, "centre_eV": -6.92, "lower_mark_eV": -7.0, "upper_mark_eV": -6.7}, "Rb 4p": {"electrons_per_atom": 6.0, "centre_eV": -9.49, "lower_mark_eV": -9.5, "upper_mark_eV": -9.4}, "Pd 4d": {"electrons_per_atom": 8.9, "centre_eV": -1.4, "lower_mark_eV": -3.7, "upper_mark_eV": -0.1}, "Br 4p": {"electrons_per_atom": 5.5, "centre_eV": -1.76, "lower_mark_eV": -3.5, "upper_mark_eV": -0.4}}, "shares_within_0.3_eV_of_the_valence_band_top_percent": {"Pd 4d": 59, "Br 4p": 38, "the rest": 3}, "shares_within_0.3_eV_of_the_conduction_band_bottom_percent": {"Br 4p": 51, "Pd 4d": 43, "the rest": 6}, "shares_of_the_highest_filled_state_percent": {"Br 4p": 50, "Pd 4d": 49, "the rest": 1}, "shares_of_the_lowest_empty_state_percent": {"Br 4p": 49, "Pd 4d": 44, "the rest": 7}}, "ground_state": {"method": "r²SCAN+rVV10", "program": "our DFT code", "energy_above_hull_meV_per_atom": 16, "magnetic_order": "none"}, "notes_on_the_results": {"notes": ["The highest energy at which Cs 5p holds most of the states is −6.75 eV, and the next band begins 2.70 eV above that. The highest energy at which Rb 4p holds most of the states is −9.40 eV, and the next band begins 2.25 eV above that."]}, "run_times": {"this_property": ["Our DFT code, r²SCAN+rVV10 single point with density of states (7 atoms, 96 k-points, 672-point k-mesh for the density of states): 39 s on 16 vCPUs (Intel Xeon)."]}}